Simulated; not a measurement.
{"formula": "SrPdAuSn2", "space_group": "I-4m2", "property": "relaxed structure and formation energy", "method": {"name": "r²SCAN", "program": "dft", "known_error": "On alloys and other crystals with few anions or none in our tests, it missed measured formation enthalpies by 0.05 eV per atom and volumes by 1.5% on average. Its competing phases and elements may have used any of our builds. Put on one zero, their energies agreed within 0.13 meV per atom in nine of ten, but about one magnetic run in fifty ended in another state."}, "notes": ["A learned potential took the relaxation's first steps, and DFT finished it. No distortion of lower symmetry was looked for, except any that an order of spins or orbitals brings, so the crystal may be unstable against one.", "The values with spin–orbit coupling rest on a further run, with no atom moved. All the others leave it out.", "The hull is built from a list of measured and predicted phases of these elements, in the same method. Most of those were relaxed by a learned potential and then loosely by DFT, which in a few left the potential's cell as it was.", "In our tests the cohesive energies of 22 transition metals missed by 0.4 eV per atom on average, and a compound carries its elements' errors in proportion.", "The states at the Fermi level are averaged over about 0.1 eV.", "The formation energy is relative to fcc Sr (ferromagnetic in r²SCAN, unlike the real metal; the moments lower that metal by about 8 meV per Sr atom), fcc Pd (ferromagnetic in r²SCAN, unlike the real metal; the moments lower that metal by about 10 meV per Pd atom), fcc Au and grey Sn.", "Our list of phases has no other structure of this formula, so none was compared.", "r²SCAN puts grey tin, the reference for Sn, about 0.1 eV per atom too far below white tin, the metal (against the real difference in Mehl et al., arXiv:2010.07168). So a metal's formation energy can be about 0.1 eV too high for each Sn atom, as our fit to measured intermetallics also finds, with a wide scatter. That changes its energy above the hull only where elemental Sn is a competing phase."], "structure": {"cell": {"a": 4.739, "c": 10.975}, "sites": [["Sr", "2a", 0, 0, 0], ["Pd", "2c", 0, 0.5, 0.25], ["Au", "2d", 0, 0.5, 0.75], ["Sn", "4e", 0, 0, 0.3682]], "relaxed_in": "r²SCAN", "before_relaxation": {"source": "a calculated one from the Alexandria database", "space_group": "I-4m2", "cell": {"a": 4.785, "c": 11.036}, "sites": [["Sr", "2a", 0, 0, 0], ["Pd", "2c", 0, 0.5, 0.25], ["Au", "2d", 0, 0.5, 0.75], ["Sn", "4e", 0, 0, 0.3685]]}}, "values": {"formation_energy_eV_per_atom": -0.628, "energy_above_hull_meV_per_atom": 62, "cohesive_energy_eV_per_atom": 3.8, "band_gap_eV": 0.0, "states_at_fermi_level_per_eV_per_atom": 0.44, "unenhanced_sommerfeld_coefficient_mJ_per_K2_per_mol_of_atoms": 1.04, "density_g_per_cm3": 8.47, "volume_Å3_per_atom": 24.65, "magnetic_order": "none", "formation_energy_with_spin_orbit_eV_per_atom": -0.63, "band_gap_with_spin_orbit_eV": 0.0, "states_at_fermi_level_with_spin_orbit_per_eV_per_atom": 0.44, "dimensions_of_bonding": 3, "is_polar": false, "nearest_neighbours_Å": {"Au–Sn": 2.7, "Pd–Sn": 2.7, "Sr–Pd": 3.63}, "neighbours": {"Sr": "4 Pd at 3.63 Å, 4 Au at 3.63 Å and 8 Sn at 3.65 Å [2 more Sn at 4.04 Å]", "Pd": "4 Sn at 2.70 Å, 4 Au at 3.35 Å and 4 Sr at 3.63 Å", "Au": "4 Sn at 2.70 Å, 4 Pd at 3.35 Å and 4 Sr at 3.63 Å", "Sn": "2 Pd at 2.70 Å, 2 Au at 2.70 Å, 1 Sn at 2.89 Å and 4 Sr at 3.65 Å [1 more Sr at 4.04 Å]"}, "lowest_mixture_of_other_formulas": [{"formula": "SrAuSn", "space_group": "Pnma", "share_of_atoms": 0.6, "formation_energy_eV_per_atom": -0.815, "structure_is_from": "the Materials Project"}, {"formula": "PdSn", "space_group": "Pnma", "share_of_atoms": 0.4, "formation_energy_eV_per_atom": -0.503, "structure_is_from": "the Materials Project"}], "energy_above_that_mixture_meV_per_atom": 62}, "notes_on_the_results": {"notes": ["No lower state came from starting with parallel or opposed spins."]}, "run_times": {"relaxation_and_ground_state": ["The learned potential PET-MAD, first guess at the structure, which DFT may not use (5 atoms): 12 s on 4 vCPUs (AMD EPYC).", "r²SCAN single point, 8 runs: from 8 s (5 atoms, 75 k-points, spin-polarised) to 27 s (10 atoms, 128 k-points, spin-polarised, light settings) on 4 vCPUs (Intel Xeon), summing to 2.2 min.", "r²SCAN single point (10 atoms, 128 k-points, spin-polarised, light settings): 15 s on 16 vCPUs (Intel Xeon).", "r²SCAN relaxation (5 atoms, 400 k-points, 5 steps): 23 s on 4 vCPUs (Intel Xeon).", "r²SCAN relaxation (5 atoms, 864 k-points, 5 steps): 16 s on 16 vCPUs (Intel Xeon).", "r²SCAN single point with band energies (5 atoms, 400 k-points, bands at 153 k-points): 24 s on 4 vCPUs (Intel Xeon).", "r²SCAN single point with density of states (5 atoms, 147 k-points, 1,176-point k-mesh for the density of states): 14 s on 4 vCPUs (Intel Xeon).", "r²SCAN+SOC single point with density of states (5 atoms, 147 k-points, 1,176-point k-mesh for the density of states): 24 s on 16 vCPUs (Intel Xeon).", "Together these used 28 vCPU-minutes."]}}